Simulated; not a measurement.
{"formula": "Ni5V(PO4)6", "space_group": "R3", "property": "band gap", "method": {"name": "HSE06, without phonons or spin–orbit coupling", "program": "dft", "known_error": "In our tests on 44 magnetic insulators of 3d metals, HSE06 missed the measured gap, mostly an edge of absorption, by 0.7 eV on average, and was usually too wide."}, "notes": ["Whether the gap is direct is judged in the zone of the magnetic cell, which is twice as large as the crystal's primitive cell and folds its bands.", "HSE06 can hold up moments and open a false gap in a compound that is really a metal, as many with one d electron or a mixed valence are.", "The remaining notes are on the crystal's structure and ground state.", "r²SCAN+U can choose the wrong magnetic order, or give one to a crystal that really has none."], "values": {"band_gap_eV": 0.85, "gap_type": "direct", "least_direct_gap_eV": 0.85, "sizes_of_the_largest_moments_within_atomic_spheres_μB": {"Ni": 1.85, "O": 0.33}}, "structure": {"cell": {"a": 8.494, "c": 20.244}, "sites": [["Ni", "3a", 0, 0, 0], ["Ni", "3a", 0, 0, 0.1393], ["Ni", "3a", 0, 0, 0.2792], ["Ni", "3a", 0, 0, 0.5037], ["Ni", "3a", 0, 0, 0.6428], ["V", "3a", 0, 0, 0.7868], ["P", "9b", 0.0002, 0.7016, 0.3933], ["P", "9b", 0.0033, 0.2971, 0.893], ["O", "9b", 0.01, 0.8097, 0.4531], ["O", "9b", 0.0427, 0.1994, 0.5724], ["O", "9b", 0.0543, 0.2192, 0.9514], ["O", "9b", 0.1365, 0.6723, 0.997], ["O", "9b", 0.1582, 0.4805, 0.4981], ["O", "9b", 0.156, 0.4875, 0.8764], ["O", "9b", 0.1595, 0.668, 0.7343], ["O", "9b", 0.1762, 0.157, 0.7196]], "relaxed_in": "r²SCAN+U (U = 2.4 eV on Ni and 1 eV on V)", "starting_structure": "a calculated one from the Alexandria database"}, "ground_state": {"method": "r²SCAN+U", "program": "dft", "energy_above_hull_meV_per_atom": 120, "band_gap_eV": 0.28, "magnetic_order": "antiferromagnetic"}, "run_times": {"this_property": ["HSE06 single point with band energies, 3 runs (72 atoms, 4 k-points, spin-polarised): from 2.2 min to 2.6 min (both of those: bands at 4 k-points) on 32 vCPUs (AMD EPYC), summing to 7.0 min.", "PBEsol+U single point, 2 runs (72 atoms, 4 k-points, spin-polarised): 26 to 27 s each on 4 vCPUs (AMD EPYC).", "PBEsol+U search for the lowest filling of the orbitals (72 atoms, 4 k-points, spin-polarised, light settings): 4.3 min on 4 vCPUs (AMD EPYC).", "Together these used 4.1 vCPU-hours."]}}